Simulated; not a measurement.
{"film": "TiAl", "face": "γ-TiAl(110)", "precursor": "Ti(CH3CH(CH3)O)4", "co_reactants": ["AlCl3", "H2"], "about": "A calculated cycle of thermal atomic layer deposition (ALD), in growth on one face of the film itself, so it says nothing of nucleation on another material. Its values are calculated, and use a measurement only where they say so. The precursor and the process may never have been tried, and volatility wasn't calculated. * marks an adsorbed species, (g) a gas and (s) a solid. Formulas show which atoms are joined, and no multiple bonds.", "caveat": "In rev-vdW-DF2's tests of this slab with Cl, CO and an adatom, a finer k-mesh than the energies' moved an energy of adsorption by up to 0.02 eV (1.3%), a wider cell (where the site was the same) by 0.02 eV (1.4%), and more held layers by 0.09 eV (6.0%), where the percentages are of those energies' mean size. The film is taken to be this form of the crystal, though it may grow in another, or be amorphous. The clean slab has no moment in rev-vdW-DF2, but r²SCAN+rVV10 has a magnetic state that is 5 meV an atom lower, which isn't used.", "series": ["Thermal ALD on γ-TiAl(110) with AlCl3 and then H2, in which the metal's precursor changes", "Thermal ALD on γ-TiAl(110) from Ti(CH3CH(CH3)O)4, in which the co-reactant changes", "Thermal ALD from Ti(CH3CH(CH3)O)4 and AlCl3 and then H2, in which the film or its face changes"], "conditions": "Ti(CH3CH(CH3)O)4 at 10 Pa for 2 s, then AlCl3 at 100 Pa for 10 s, then H2 at 100 Pa for 10 s, each followed by 5 s in vacuum. Single AlCl3 units are in equilibrium with larger molecules, which are taken to land as such units with no barrier.", "method": {"slab": "The slab was cut from the crystal at rev-vdW-DF2's lattice (a = 2.808, c = 4.064 Å), and is 8.4 Å thick, with its lowest 57% of atoms held and Al outermost. Its indices are those of the usual four-atom cell, whose a is √2 times that one. In rev-vdW-DF2 it had the lowest surface energy, by only 1 to 3%, of 8 endings of 5 low-index faces that aren't polar, each in its smallest cell, at chemical potentials midway between those of the film's equilibria with its two neighbouring solids.", "dft": "Plane-wave PAW DFT in our DFT code. Each adsorbed fragment and each step was calculated alone on a slab about 11 to 14 Å wide. Learned potentials proposed poses and paths, and rev-vdW-DF2 gave the structures and the adsorbates' harmonic vibrations. r²SCAN+rVV10, optB88-vdW and RPBE are single points on those. optB88-vdW is close kin to rev-vdW-DF2, so their agreement shows little. RPBE has no dispersion, and can leave a molecule unbound on those structures, which acts as a false barrier to its landing, so its kinetics means little for bulky precursors. r²SCAN+rVV10 would make this slab a magnet, so for states with a moment it ran without spin, and rev-vdW-DF2's change with spin was added. ", "network": "The steps were listed by rule: the loss of each ligand, the scissions of small fragments, chosen transfers of H and of ligands, and the ways to volatile products. A step outside that list may be faster. A metal complex or silane that any of our cycles doses is taken only in the pose in which it lands, even where a step makes it on the face. Some have a form that is lower by 0.2 to about 2 eV, so such a step can be far too slow. A larger ligand breaks down only by the one or two routes that a rough search with the learned potential PET-MAD found easiest, and takes H in one order. That choice matters: for one Ru precursor, adding other cycles' carbon fragments cut the growth 7 to 600 times, and the precursor's own deposition thousands of times. The co-reactant by itself runs on all this cycle's steps, which depend on the precursor's ligands, so its own deposit, and whether growth counts as self-limited, can differ greatly between cycles on one face.", "rates": "Harmonic transition-state theory, on the adsorbates' own modes less a saddle's lowest, with those under 50 cm⁻¹ raised to that, and ideal gases with their full entropy. There's no tunnelling, and equivalent paths count once. Diffusion and a molecule's landing in its adsorbed state are assumed to have no barrier. An atom joins or leaves a solid, with no barrier, as a bare adatom. On a flat face a lone one usually lies well above the solid, so the last ligand may leave more easily at a real step or island. A metal atom can also do so with one of the face's O, as at a kink, and in a further run with one halogen. Either can give etching, which may or may not be real. Where DFT's layers of a compound film's own elements, or of Al or Zn, gather into islands, atoms also pass straight between those and the solids, which can speed etching as well as growth, though a step's values are a lone adatom's. Other atoms first have to leave theirs.", "simulation": "Our own mean-field rate equations, with 15 sites a nm² and nothing fitted to measurements, ran from the clean face for up to 100 cycles. Residues can go on building up for thousands, so even a growth that isn't marked as still changing may later fall, or stop. By-products never return, one with a metal, Si or B but no C or H leaves no faster than its vapour pressure in that functional allows (where it isn't also a reactant, and the calculated solids and 100 Pa of O2 can make it up; RPBE's is often many powers of ten above the others', and can give false etching), and the face keeps its structure. In a cycle, residues stay on top and block the face, and a solid that their chemical potentials favour is only noted. The precursor was also run by itself, on the steps that all its cycles on this face share, and once more with its metal's carbides, nitrides, oxides and phosphides free to grow and one atomic layer of the film within reach. Any carbon of its own can also become graphite, with no barrier, in a third such run, and in no other. In those three its own O, and its N except on a nitride, are crowded as its other fragments are. No other solid has a surface of its own, so the model can miss the growth of an oxide that ends a real window. The cycles ended sooner only where they repeated exactly, or were very slow to integrate. Any others are marked as still changing if their deposit varied by over 5% plus 0.005 atoms a nm² in the last 30, unless they swing. A swing's mean can depend on the time steps. The metal and each calculated compound of the film's two elements can grow, with no barrier to nucleation or to mixing, though a bare metal atom reaches a compound only through its pure solid, and one atomic layer of the earlier film can react in each cycle, or in the whole of a reactant's run by itself. Many windows rest on that depth. Bare foreign adatoms that are under 1e-20 a site name no solid, unless the face also holds islands of them, or bare carbon chains.", "crowding": "A fragment's binding weakens as in DFT's layers of it, or of one with the same two or more atoms other than H, and steeply beyond the densest, which a small cell can make too sharp for a large ligand. Any other, and NH3, is raised by the layer's spreading pressure times its van der Waals footprint, and if it's volatile by at most its binding. Any attraction in DFT's layers is left out, unless single atoms gather into islands. A gas with a calculated vapour pressure counts as volatile above 1e-4 Pa, a sharp switch that can itself start or stop the growth. Only this cycle's own layers lend their curves, so another cycle on this face may crowd the same fragment differently. A molecule that may lie on top of the layer takes almost no room, so one that evaporates slowly can pile up past a layer. A metal complex's saddle is raised as its reactants are, and any other by the mean of its two sides. There are no hydrogen bonds between unlike species, so NH3 and H2O are hindered too much. In 5678 of our rev-vdW-DF2 calculations of a fragment or a saddle in a layer of another, made after this rule was chosen, the mean rise was 0.52 eV, and 0.80 eV by this rule, whose mean error was 0.50 eV (77% of the rises' mean size). 40% of those layers were of O, CO, Cl or F, and 75% on pure metals. A full layer can jam, since a step's products need their whole size in it, which can give a false lack of growth. Growth can be very sensitive to those sizes: making one residue 7% smaller cut one cycle's a hundredfold, and giving fragments that differ only in H their own sizes, in place of one, moved some onsets by over 200 K, in several functionals alike. The model also assumes that H crowds only H, that bare metal atoms crowd only each other, that a co-reactant's own O, N, halogen, Si, B, Al or Zn species crowd only each other (but for O beside a halide or oxide precursor), and that all the rest crowd each other. In DFT's layers those groups do crowd each other. The assumption stands in for a real layer's defects and for reactions on top of it, so the groups' amounts can add up to more than a real face holds. One further run has a single group. Where a layer was calculated in two cells, and its lone fragment binds more strongly in the wider one than in the narrower, that gain is left out, as is any smaller repulsion."}, "checks_against_measurements": ["This model missed our pass mark against published processes (70% of each outcome right, and temperatures within 50 K, better than guessing their median and 75% in order). So did an earlier version, whose cases guided its changes. It ran at its own doses, on flat faces, and is fitted to no case, but wasn't built blind to any. Growth counted, self-limited or not, at any temperature that the paper tried, unless one foreign solid stayed favoured. The figures are rev-vdW-DF2's. Its new cases are too few for a pass. Of 6 processes that grew the metal, it grew it in 3, but all of those are just old cases with one more dose. In 6 that grew an oxide or a nitride, it grew no metal, but nothing else either. For 7 precursors, its temperatures of decomposition were a mean 219 K from the published ones (42% of the absolute temperature; +162 K with its sign), or 120 K (23%; +40 K) if their carbon can become graphite, against 85 K for guessing their median. Many of the published ones are only upper bounds, and one is disputed. On the old cases, which are no test of the changes, it grew the metal in 19 of the 24 that did (RPBE in 4, and rev-vdW-DF2 in 2 if every adsorbate crowds every other), and wrongly in 3 of the 11 that didn't. It was off by 78 K (16%; +58 K) in 18 lowest reported temperatures of growth, against 47 K for guessing, and by 267 K (50%; +255 K) in 8 of decomposition, or 126 K (24%; +37 K) with graphite, against 86 K. Temperatures outside 50 to 650 °C count as those ends, and without graphite 9 of the 15 precursors didn't decompose below 650 °C. Most of the processes that grew the metal burn the ligands of Ru, Rh or Ir, and none confirms the model's growth from a chloride, or of a silicide or an aluminide.", "Against the tabulated enthalpies of 26 whole reactions of 12 precursors (halides, carbonyls and RuO₄), for each molecule of precursor, the mean absolute error was 1.57 eV (47% of the mean size) in rev-vdW-DF2, 1.59 (47%) in r²SCAN+rVV10, 1.94 (57%) in optB88-vdW and 1.76 (52%) in RPBE. Every one was too far uphill in every method, so the methods' spread doesn't show this error. VASP repeated three of them in all but RPBE, and was a further 0.05 to 0.36 eV uphill (2% to 13% of the error). In rev-vdW-DF2, 93 differences between them of over 0.3 eV (5.1 on average) were 15% off, and 95% had the right sign. So rev-vdW-DF2 missed our pass mark (0.5 eV and 15%). For 3 that burn two precursors' ligands, the mean absolute error was 5.53 eV (8.9% of the mean size) in rev-vdW-DF2, 4.46 (7.1%) in r²SCAN+rVV10, 5.67 (9.1%) in optB88-vdW and 4.88 (7.8%) in RPBE. So rev-vdW-DF2 missed our pass mark (the same).", "Against 15 barriers of small molecules on Ru, Rh, Ir and NiAl, derived from measurements (three are those of functionals that match molecular beams, one of them RPBE), the mean absolute error was 0.41 eV (46% of the mean size) in rev-vdW-DF2, 0.50 (55%) in r²SCAN+rVV10, 0.35 (39%) in optB88-vdW and 0.16 (18%) in RPBE. On average rev-vdW-DF2 put the 7 from the gas 0.56 eV (77%) too low, the 5 splittings on the surface 0.29 eV (31%) too low and the 3 recombinations 0.28 eV (22%) too high. In rev-vdW-DF2, 29 differences between them of over 0.2 eV (0.87 on average) were 58% off, and 86% had the right sign. So rev-vdW-DF2 missed our pass mark (0.2 eV and 25%, with differences under 50% off and 85% right in sign). RPBE met it. Trends between faces are barely tested. No measured case had a halogen, a precursor or a large ligand, or was on Mo or a silicide.", "Against 9 binding energies of H, O and small molecules on Ru, Rh and Ir, derived from measurements, the mean absolute error was 0.33 eV (29% of the mean size) in rev-vdW-DF2, 0.49 (43%) in r²SCAN+rVV10, 0.33 (29%) in optB88-vdW and 0.29 (25%) in RPBE. In rev-vdW-DF2, all of them were too strong. RPBE's error is mostly that of NH₃ and two alkanes, which it binds too weakly or not at all. In rev-vdW-DF2, 7 differences between them of over 0.2 eV (0.61 on average) were 25% off, and 100% had the right sign. So rev-vdW-DF2 missed our pass mark (0.2 eV and 25%, with differences under 50% off and 85% right in sign). Trends between faces are barely tested. No measured case had a halogen, a precursor or a large ligand, or was on Mo or a compound."], "this_network": {"fragments": 72, "steps": {"with a saddle": 104, "with no saddle on their lowest proposed path": 2, "dropped, since a fragment of theirs falls apart by itself": 2}, "layers": 15}, "how_steps_are_given": "Each functional's list is the reaction energy and the barrier (electronic, in eV), and log10 of the rate constant per second at 200, 300 and 400 °C. All are for the bare face, and count from reactants that lie apart, so crowding changes them. A rate is the constant times each reactant's coverage, and a landing's is for one site at its dose's pressure. The bonds and the prefactor are rev-vdW-DF2's, and the prefactor goes with the electronic barrier at 300 °C. The lists of fastest steps rank only scissions, chosen transfers and desorption, and not additions or most other reverse steps, which may be faster.", "cycle": {"simulation": "rev-vdW-DF2's at 400 °C", "outcome": "etching, with solid C favoured; a dose converts or removes nearly all of the main solid within reach, so the amounts may depend on that assumed depth", "route": "A closed route for one unit of film, which doesn't run at any useful rate. It's pieced together from the commonest steps in any of that simulation's cycles, with a preference for taking up a co-reactant and for ordinary by-products. On balance this route takes up no H2.", "net": {"reaction": "Ti(CH3CH(CH3)O)4(g) + 1/2 [AlCl3]2(g) → TiAl(s) + 4 CH3C(CH3)O(g) + 1/2 H2(g) + 3 HCl(g)", "electronic energy, and free energy at 200, 300 and 400 °C with each gas at 1 bar, in eV": {"rev-vdW-DF2": [10.03, 4.85, 3.92, 2.99], "r²SCAN+rVV10": [10.78, 5.59, 4.66, 3.73], "optB88-vdW": [10.54, 5.36, 4.43, 3.5], "RPBE": [8.5, 3.32, 2.39, 1.46]}, "agreement": "The functionals agree on the sign at 300 °C, where they differ by up to 2.27 eV, or 59% of its mean size.", "by_other_methods": {"about": "Enthalpy at 298 K, partly from measurement. The gases and the solid's free atoms are in each method, in Gaussians, with rev-vdW-DF2's vibrations. The atoms condense by their elements' measured enthalpies of sublimation (CRC Handbook, 2000), and a compound forms from its elements in rev-vdW-DF2. It has no spin–orbit coupling, whose lowering of a heavy atom would put deposition further downhill. No rate or simulation uses it. Against the tabulated enthalpies of 12 reductions of gaseous halides and oxides by H₂, the mean absolute error was 0.46 eV (20% of the mean size) in ωB97M-V, 0.55 (23%) in ωB97M(2) and 0.35 (15%) in CCSD(T). So ωB97M-V missed our pass mark (0.5 eV and 15%). On the 26 reactions by which the slabs' methods were checked, the mean absolute error was 0.72 eV (21% of the mean size) in ωB97M-V, 0.85 (25%) in ωB97M(2) and 0.32 (9.4%) in CCSD(T). On the 3 that burn ligands, the mean absolute error was 1.68 eV (2.7% of the mean size) in ωB97M-V, 1.68 (2.7%) in ωB97M(2) and 0.32 (2.1%) in CCSD(T) (on the 1 that gave a value). No scored case had Rh or Ir.", "enthalpy_at_25_°C_eV": {"ωB97M-V": 9.02, "ωB97M(2)": 9.39}}}, "doses": [{"dose": "Ti(CH3CH(CH3)O)4", "sum": "1/2 TiAl(s) + Ti(CH3CH(CH3)O)4(g) → 1/2 Ti3Al(s) + 4 CH3C(CH3)O(g) + 2 H2(g)", "steps": [{"step": "Ti(CH3CH(CH3)O)4(g) → Ti(CH3CH(CH3)O)4*", "rev-vdW-DF2": [-3.28, 0.0, 3.7, 3.6, 3.6], "r²SCAN+rVV10": [-3.61, 0.0, 3.7, 3.6, 3.6], "optB88-vdW": [-3.56, 0.0, 3.7, 3.6, 3.6], "RPBE": [-0.54, 0.0, -1.7, -2.5, -3.0]}, {"step": "Ti(CH3CH(CH3)O)4* → Ti(CH3CH(CH3)O)3* + CH3CH(CH3)O*", "rev-vdW-DF2": [0.2, 0.83, 5.1, 6.6, 7.7], "r²SCAN+rVV10": [0.29, 0.96, 3.6, 5.4, 6.7], "optB88-vdW": [0.29, 0.85, 4.8, 6.4, 7.5], "RPBE": [-0.41, 0.67, 6.7, 8.0, 8.8], "bonds_at_the_saddle": "Ti–O 3.05 Å", "log10_prefactor": 13.9}, {"step": "Ti(CH3CH(CH3)O)3* → Ti(CH3CH(CH3)O)2* + CH3CH(CH3)O*", "rev-vdW-DF2": [0.49, 0.93, 2.3, 4.0, 5.2], "r²SCAN+rVV10": [0.53, 1.05, 1.0, 3.0, 4.3], "optB88-vdW": [0.5, 0.9, 2.7, 4.3, 5.5], "RPBE": [0.47, 0.94, 2.3, 4.0, 5.2], "bonds_at_the_saddle": "Ti–O 3.06 Å", "log10_prefactor": 12.2}, {"step": "Ti(CH3CH(CH3)O)2* → Ti(CH3CH(CH3)O)(CH3C(CH3)O)* + H*", "times": "3", "rev-vdW-DF2": [0.24, 0.89, 4.3, 5.7, 6.7], "r²SCAN+rVV10": [0.23, 0.91, 4.1, 5.6, 6.6], "optB88-vdW": [0.3, 0.94, 3.8, 5.3, 6.3], "RPBE": [0.56, 1.06, 2.4, 4.2, 5.4], "bonds_at_the_saddle": "C–H 1.60 Å", "log10_prefactor": 13.5}, {"step": "Ti(CH3CH(CH3)O)(CH3C(CH3)O)* → Ti(CH3CH(CH3)O)* + CH3C(CH3)O*", "times": "3", "rev-vdW-DF2": [0.66, 1.6, -3.9, -1.0, 1.1], "r²SCAN+rVV10": [0.84, 1.83, -6.4, -3.0, -0.7], "optB88-vdW": [0.59, 1.55, -3.3, -0.5, 1.4], "RPBE": [0.86, 1.78, -5.9, -2.6, -0.3], "bonds_at_the_saddle": "Ti–O 2.84 Å", "log10_prefactor": 13.1}, {"step": "Ti(CH3CH(CH3)O)* → Ti(CH3C(CH3)O)* + H*", "rev-vdW-DF2": [-0.02, 0.77, 5.9, 7.1, 7.9], "r²SCAN+rVV10": [-0.04, 0.75, 6.2, 7.3, 8.1], "optB88-vdW": [0.05, 0.85, 5.1, 6.4, 7.3], "RPBE": [0.33, 0.91, 4.4, 5.8, 6.9], "bonds_at_the_saddle": "C–H 1.60 Å", "log10_prefactor": 13.8}, {"step": "Ti(CH3CH(CH3)O)* + CH3CH(CH3)O* → Ti(CH3CH(CH3)O)2*", "times": "2", "rev-vdW-DF2": [-0.79, 0.49, 7.9, 8.8, 9.5], "r²SCAN+rVV10": [-0.9, 0.54, 7.4, 8.4, 9.1], "optB88-vdW": [-0.8, 0.49, 7.9, 8.8, 9.5], "RPBE": [-0.8, 0.38, 9.1, 9.8, 10.3], "bonds_at_the_saddle": "Ti–O 2.85 Å", "log10_prefactor": 13.1}, {"step": "Ti(CH3C(CH3)O)* → Ti* + CH3C(CH3)O*", "rev-vdW-DF2": [0.77, 1.69, -4.7, -1.6, 0.6], "r²SCAN+rVV10": [0.94, 1.91, -7.1, -3.6, -1.1], "optB88-vdW": [0.67, 1.59, -3.7, -0.7, 1.3], "RPBE": [1.03, 1.63, -4.1, -1.1, 1.0], "bonds_at_the_saddle": "Ti–O 3.67 Å", "log10_prefactor": 13.2}, {"step": "CH3C(CH3)O* → CH3C(CH3)O(g)", "times": "4", "rev-vdW-DF2": [1.57, 1.57, 2.5, 5.3, 7.2], "r²SCAN+rVV10": [1.6, 1.6, 2.1, 5.0, 7.0], "optB88-vdW": [1.7, 1.7, 1.1, 4.2, 6.3], "RPBE": [0.31, 0.31, 13.0, 13.1, 13.1], "log10_prefactor": 19.1}, {"step": "2 H* → H2*", "times": "2", "rev-vdW-DF2": [1.09, 1.64, -3.6, -0.4, 1.8], "r²SCAN+rVV10": [1.23, 1.78, -5.1, -1.7, 0.7], "optB88-vdW": [1.04, 1.61, -3.3, -0.1, 2.0], "RPBE": [0.81, 1.47, -1.8, 1.0, 3.1], "bonds_at_the_saddle": "H–H 0.78 Å", "log10_prefactor": 14.0}, {"step": "H2* → H2(g)", "times": "2", "rev-vdW-DF2": [0.05, 0.05, 11.7, 11.6, 11.5], "r²SCAN+rVV10": [0.04, 0.04, 11.8, 11.7, 11.6], "optB88-vdW": [0.06, 0.06, 11.6, 11.5, 11.5], "RPBE": [0.0, 0.0, 12.2, 12.0, 11.9], "log10_prefactor": 12.0}, {"step": "Ti* → Ti(s)", "reaction_energy_eV": {"rev-vdW-DF2": -0.58, "r²SCAN+rVV10": -0.61, "optB88-vdW": -0.57, "RPBE": -0.46}}, {"step": "3/2 TiAl(s) → 1/2 Ti3Al(s) + Al*", "times": "1/3", "reaction_energy_eV": {"rev-vdW-DF2": 0.91, "r²SCAN+rVV10": 1.05, "optB88-vdW": 0.88, "RPBE": 0.95}}, {"step": "3 Ti(s) + Al* → Ti3Al(s)", "times": "1/3", "reaction_energy_eV": {"rev-vdW-DF2": -1.37, "r²SCAN+rVV10": -1.55, "optB88-vdW": -1.34, "RPBE": -1.4}}]}, {"dose": "AlCl3", "sum": "1/2 Ti3Al(s) + 1/2 [AlCl3]2(g) → 3/2 TiAl(s) + 3 Cl*", "steps": [{"step": "[AlCl3]2(g) → 2 AlCl3*", "times": "1/2", "rev-vdW-DF2": [-2.74, 0.0, 4.6, 3.9, 2.5], "r²SCAN+rVV10": [-2.81, 0.0, 4.7, 4.5, 3.7], "optB88-vdW": [-2.7, 0.0, 4.7, 4.1, 2.8], "RPBE": [-1.53, 0.0, 2.6, 1.1, 0.0]}, {"step": "AlCl3* → AlCl2* + Cl*", "rev-vdW-DF2": [0.16, 0.22, 10.5, 10.9, 11.2], "r²SCAN+rVV10": [0.22, 0.28, 9.9, 10.4, 10.8], "optB88-vdW": [0.18, 0.23, 10.3, 10.8, 11.1], "RPBE": [0.14, 0.25, 10.2, 10.6, 11.0], "bonds_at_the_saddle": "Al–Cl 3.12 Å", "log10_prefactor": 12.8}, {"step": "AlCl2* → AlCl* + Cl*", "rev-vdW-DF2": [0.24, 0.32, 9.2, 9.8, 10.2], "r²SCAN+rVV10": [0.27, 0.36, 8.8, 9.5, 10.0], "optB88-vdW": [0.24, 0.3, 9.4, 10.0, 10.4], "RPBE": [0.21, 0.3, 9.4, 10.0, 10.4], "bonds_at_the_saddle": "Al–Cl 3.42 Å", "log10_prefactor": 12.6}, {"step": "AlCl* → Al* + Cl*", "rev-vdW-DF2": [0.84, 0.93, 2.5, 4.2, 5.4], "r²SCAN+rVV10": [1.01, 1.11, 0.6, 2.6, 4.1], "optB88-vdW": [0.84, 0.92, 2.6, 4.3, 5.5], "RPBE": [0.95, 1.04, 1.4, 3.3, 4.6], "bonds_at_the_saddle": "Al–Cl 3.69 Å", "log10_prefactor": 12.4}, {"step": "1/2 Ti3Al(s) + Al* → 3/2 TiAl(s)", "reaction_energy_eV": {"rev-vdW-DF2": -0.91, "r²SCAN+rVV10": -1.05, "optB88-vdW": -0.88, "RPBE": -0.95}}]}, {"dose": "H2", "sum": "3/2 H2(g) + 3 Cl* → 3 HCl(g)", "steps": [{"step": "H2(g) → H2*", "times": "3/2", "rev-vdW-DF2": [-0.05, 0.0, 5.8, 5.7, 5.7], "r²SCAN+rVV10": [-0.04, 0.0, 5.8, 5.7, 5.7], "optB88-vdW": [-0.06, 0.0, 5.8, 5.7, 5.7], "RPBE": [0.0, 0.0, 5.8, 5.7, 5.7]}, {"step": "H2* → 2 H*", "times": "3/2", "rev-vdW-DF2": [-1.09, 0.55, 4.8, 5.8, 6.5], "r²SCAN+rVV10": [-1.23, 0.55, 4.8, 5.8, 6.5], "optB88-vdW": [-1.04, 0.57, 4.6, 5.6, 6.3], "RPBE": [-0.81, 0.66, 3.6, 4.8, 5.6], "bonds_at_the_saddle": "H–H 0.78 Å", "log10_prefactor": 10.6}, {"step": "Cl* + H* → HCl*", "times": "3", "rev-vdW-DF2": [1.65, 1.72, -4.4, -1.3, 0.9], "r²SCAN+rVV10": [1.74, 1.82, -5.5, -2.2, 0.2], "optB88-vdW": [1.68, 1.77, -5.0, -1.7, 0.5], "RPBE": [1.41, 1.58, -3.0, -0.1, 1.9], "bonds_at_the_saddle": "Cl–H 1.45 Å", "log10_prefactor": 13.8}, {"step": "HCl* → HCl(g)", "times": "3", "rev-vdW-DF2": [0.25, 0.25, 11.6, 11.9, 12.1], "r²SCAN+rVV10": [0.24, 0.24, 11.6, 12.0, 12.2], "optB88-vdW": [0.27, 0.27, 11.3, 11.7, 11.9], "RPBE": [0.03, 0.03, 13.0, 13.1, 13.1], "log10_prefactor": 14.1}]}]}, "competing_reactions": {"fastest_steps_of_each_reactant_and_ligand": {"Ti(CH3CH(CH3)O)4*": [{"step": "Ti(CH3CH(CH3)O)4* → Ti(CH3CH(CH3)O)3* + CH3CH(CH3)O*", "values": "as above"}, {"step": "Ti(CH3CH(CH3)O)4* → Ti(CH3CH(CH3)O)3(CH3C(CH3)O)* + H*", "rev-vdW-DF2": [0.24, 1.63, -1.4, 1.3, 3.2], "r²SCAN+rVV10": [0.29, 1.73, -2.5, 0.3, 2.4], "optB88-vdW": [0.25, 1.7, -2.1, 0.7, 2.6], "RPBE": [0.48, 1.73, -2.5, 0.4, 2.4], "bonds_at_the_saddle": "C–H 1.92 Å", "log10_prefactor": 15.6}, {"step": "Ti(CH3CH(CH3)O)4* + H* → Ti(CH3CH(CH3)O)3* + CH3CH(CH3)OH*", "rev-vdW-DF2": [1.42, 2.12, -7.1, -3.2, -0.5], "r²SCAN+rVV10": [1.54, 2.29, -8.9, -4.7, -1.7], "optB88-vdW": [1.58, 2.23, -8.3, -4.2, -1.3], "RPBE": [0.47, 1.72, -2.8, 0.3, 2.5], "bonds_at_the_saddle": "Ti–O 3.66 Å, O–H 1.29 Å", "log10_prefactor": 15.4}, {"step": "Ti(CH3CH(CH3)O)4* → Ti(CH3CH(CH3)O)4(g)", "rev-vdW-DF2": [3.28, 3.28, -10.9, -5.0, -0.8], "r²SCAN+rVV10": [3.61, 3.61, -14.4, -7.8, -3.2], "optB88-vdW": [3.56, 3.56, -13.9, -7.4, -2.9], "RPBE": [0.54, 0.54, 13.0, 13.1, 13.1], "log10_prefactor": 23.9}], "AlCl3*": [{"step": "AlCl3* → AlCl2* + Cl*", "values": "as above"}, {"step": "AlCl3* → AlCl3(g)", "rev-vdW-DF2": [2.0, 2.0, -4.1, -0.6, 1.9], "r²SCAN+rVV10": [2.12, 2.12, -5.4, -1.6, 1.0], "optB88-vdW": [2.0, 2.0, -4.1, -0.5, 1.9], "RPBE": [1.22, 1.22, 4.2, 6.3, 7.7], "log10_prefactor": 17.0}], "H2*": [{"step": "H2* → H2(g)", "values": "as above"}, {"step": "H2* → 2 H*", "values": "as above"}], "CH3CH(CH3)O*": [{"step": "CH3CH(CH3)O* → CH3CHCH3* + O*", "rev-vdW-DF2": [-0.85, 0.93, 4.7, 6.3, 7.4], "r²SCAN+rVV10": [-0.81, 1.02, 3.7, 5.5, 6.7], "optB88-vdW": [-0.95, 0.88, 5.3, 6.8, 7.8], "RPBE": [-0.71, 1.09, 3.0, 4.9, 6.2], "bonds_at_the_saddle": "C–O 2.13 Å", "log10_prefactor": 14.5}, {"step": "CH3CH(CH3)O* → CH3C(CH3)O* + H*", "rev-vdW-DF2": [0.1, 1.57, -2.9, -0.2, 1.6], "r²SCAN+rVV10": [0.16, 1.66, -3.9, -1.1, 0.9], "optB88-vdW": [0.09, 1.63, -3.6, -0.8, 1.1], "RPBE": [0.62, 1.98, -7.3, -3.9, -1.5], "bonds_at_the_saddle": "C–H 1.59 Å", "log10_prefactor": 13.6}]}, "the_precursor_alone": {"about": "One dose and purge of the precursor on the clean face at 400 °C, in rev-vdW-DF2's simulation.", "gases_given_off_less_taken_up_per_nm2": {"H2(g)": 10, "CH3CHCH2(g)": 9.7, "Ti(CH3CH(CH3)O)4(g)": -2.9, "CH3CH2CH3(g)": 0.26}, "left_on_each_nm2": {"O*": 12, "C*": 4.6}, "one_of_its_routes": "1/2 TiAl(s) + Ti(CH3CH(CH3)O)4(g) → 1/2 Ti3Al(s) + 4 CH3CHCH2(g) + 2 H2(g) + 4 O*", "steps": [{"step": "Ti(CH3CH(CH3)O)4(g) → Ti(CH3CH(CH3)O)4*", "values": "as above"}, {"step": "Ti(CH3CH(CH3)O)4* → Ti(CH3CH(CH3)O)3* + CH3CH(CH3)O*", "values": "as above"}, {"step": "Ti(CH3CH(CH3)O)3* → Ti(CH3CH(CH3)O)2* + CH3CH(CH3)O*", "values": "as above"}, {"step": "Ti(CH3CH(CH3)O)2* → Ti(CH3CH(CH3)O)* + CH3CH(CH3)O*", "rev-vdW-DF2": [0.79, 1.28, -0.3, 2.1, 3.7], "r²SCAN+rVV10": [0.9, 1.44, -2.1, 0.6, 2.5], "optB88-vdW": [0.8, 1.29, -0.5, 1.9, 3.6], "RPBE": [0.8, 1.17, 0.8, 3.0, 4.5], "bonds_at_the_saddle": "Ti–O 2.85 Å", "log10_prefactor": 13.3}, {"step": "Ti(CH3CH(CH3)O)* → Ti* + CH3CH(CH3)O*", "rev-vdW-DF2": [0.64, 1.06, 1.7, 3.6, 5.0], "r²SCAN+rVV10": [0.74, 1.18, 0.3, 2.5, 4.0], "optB88-vdW": [0.63, 1.05, 1.7, 3.7, 5.0], "RPBE": [0.74, 1.11, 1.1, 3.1, 4.6], "bonds_at_the_saddle": "Ti–O 2.78 Å", "log10_prefactor": 12.9}, {"step": "CH3CH(CH3)O* → CH3CHCH3* + O*", "times": "4", "values": "as above"}, {"step": "CH3CHCH3* → CH3CHCH2* + H*", "times": "4", "rev-vdW-DF2": [0.02, 0.96, 3.9, 5.5, 6.5], "r²SCAN+rVV10": [-0.02, 0.97, 3.8, 5.4, 6.5], "optB88-vdW": [0.05, 1.01, 3.3, 5.0, 6.1], "RPBE": [0.1, 1.13, 2.1, 4.0, 5.3], "bonds_at_the_saddle": "C–H 1.47 Å", "log10_prefactor": 13.9}, {"step": "CH3CHCH2* → CH3CHCH2(g)", "times": "4", "rev-vdW-DF2": [0.41, 0.41, 12.0, 12.6, 12.9], "r²SCAN+rVV10": [0.45, 0.45, 11.6, 12.2, 12.6], "optB88-vdW": [0.45, 0.45, 11.6, 12.2, 12.6], "RPBE": [-0.08, 0.0, 13.0, 13.1, 13.1], "log10_prefactor": 16.2}, {"step": "2 H* → H2*", "times": "2", "values": "as above"}, {"step": "H2* → H2(g)", "times": "2", "values": "as above"}, {"step": "Ti* → Ti(s)", "values": "as above"}, {"step": "3/2 TiAl(s) → 1/2 Ti3Al(s) + Al*", "times": "1/3", "values": "as above"}, {"step": "3 Ti(s) + Al* → Ti3Al(s)", "times": "1/3", "values": "as above"}]}, "by_thermodynamics": {"about": "Each reactant's most favourable overall reaction by itself or with the film, whatever its rate, among the calculated solids and this network's gases, by rev-vdW-DF2's free energy at 300 °C.", "Ti(CH3CH(CH3)O)4": {"reaction": "58 TiAl(s) + Ti(CH3CH(CH3)O)4(g) → 29 TiAl2(s) + 14 TiH2(s) + 12 TiC(s) + 4 TiO(s)", "electronic energy, and free energy at 200, 300 and 400 °C with each gas at 1 bar, in eV": {"rev-vdW-DF2": [-39.35, -37.63, -36.77, -35.95], "r²SCAN+rVV10": [-41.89, -40.17, -39.31, -38.49], "optB88-vdW": [-39.82, -38.1, -37.23, -36.41], "RPBE": [-27.07, -25.35, -24.49, -23.67]}, "agreement": "The functionals agree on the sign at 300 °C, where they differ by up to 14.82 eV, or 43% of its mean size."}, "AlCl3": {"reaction": "4 TiAl(s) + AlCl3(g) → 5/2 TiAl2(s) + 3/2 TiCl2(s)", "electronic energy, and free energy at 200, 300 and 400 °C with each gas at 1 bar, in eV": {"rev-vdW-DF2": [-2.17, -0.99, -0.77, -0.54], "r²SCAN+rVV10": [-2.38, -1.2, -0.97, -0.75], "optB88-vdW": [-2.23, -1.05, -0.82, -0.59], "RPBE": [-0.63, 0.55, 0.78, 1.0]}, "agreement": "The functionals disagree on the sign at 300 °C, where they differ by up to 1.75 eV, or 210% of its mean size."}, "H2": {"reaction": "2 TiAl(s) + H2(g) → TiAl2(s) + TiH2(s)", "electronic energy, and free energy at 200, 300 and 400 °C with each gas at 1 bar, in eV": {"rev-vdW-DF2": [-1.23, -0.45, -0.31, -0.16], "r²SCAN+rVV10": [-1.34, -0.57, -0.42, -0.27], "optB88-vdW": [-1.23, -0.45, -0.31, -0.16], "RPBE": [-0.86, -0.08, 0.07, 0.22]}, "agreement": "The functionals disagree on the sign at 300 °C, where they differ by up to 0.49 eV, or 177% of its mean size."}}, "decomposition_in_the_gas": {"method": "Single points in Gaussian bases in our DFT code, on PBE0-D3(BJ) structures, for the single steps that a search with the learned potential OrbMol-v2 found likeliest. Saddles have transition-state theory's rates, and bonds that break without one a ceiling, from rejoining at every collision. The rates are for 10 Pa of the vapour in 100 Pa of N2, and are forward ones alone, so less is lost where the products rejoin. Surfaces, chains and routes of several steps aren't counted, and can be far faster. Against 5 measured rates of silanes' and aluminium alkyls' eliminations at high pressure, the rates were off by a mean factor of 18.1 in ωB97M-V, 19.8 in PBE0-D3(BJ) and 86.0 in r²SCAN-D4. As free-energy barriers, in ωB97M-V, 8 differences between them of over 0.2 eV (0.68 on average) were 29% off, and 100% had the right sign. So ωB97M-V missed our pass mark (tenfold, with differences under 50% off and 85% right in sign). No transition metal's rate was checked, nor the slowing at low pressure. These rates aren't in the simulation.", "Ti(CH3CH(CH3)O)4": {"fastest_at_400_°C": "Ti(CH3CH(CH3)O)4 → TiH(CH3CH(CH3)O)3 + CH3C(CH3)O", "log10 of the calculated channels' forward rate per second at 200, 300 and 400 °C": {"ωB97M-V": [-7.2, -3.5, -0.9], "PBE0-D3(BJ)": [-8.4, -4.5, -1.8], "r²SCAN-D4": [-7.6, -3.8, -1.2], "ωB97M(2)": [-7.8, -4.0, -1.3]}}, "AlCl3": {"fastest_at_400_°C": "AlCl3 → AlCl2 + Cl", "log10 of a ceiling on the calculated channels' forward rate per second at 200, 300 and 400 °C": {"ωB97M-V": [-40.4, -30.4, -24.0], "PBE0-D3(BJ)": [-38.6, -28.8, -22.6], "r²SCAN-D4": [-38.8, -29.1, -22.9], "ωB97M(2)": [-39.3, -29.6, -23.4], "CCSD(T)": [-39.3, -29.6, -23.4]}, "notes_on_the_results": {"doubts": ["The splitting of Al2Cl6 isn't counted as decomposition. In ωB97M-V, 0.134% of the formula units in 10 Pa are single AlCl3 at 100 °C, and 99.8% at 400 °C. The total lacks their reactions with each other, and the oligomers' own channels."]}}, "H2": {"fastest_at_400_°C": "H2 → 2 H", "log10 of a ceiling on the calculated channels' forward rate per second at 200, 300 and 400 °C": {"ωB97M-V": [-39.8, -31.6, -25.8], "PBE0-D3(BJ)": [-38.0, -30.1, -24.5], "r²SCAN-D4": [-39.4, -31.3, -25.6], "ωB97M(2)": [-39.8, -31.6, -25.8], "CCSD(T)": [-40.2, -31.9, -26.1]}}}}, "simulated_growth": {"about": "Simulated every 25 °C. Growth is the metal's atoms a nm² in the last cycle, and counts from 0.15. It's unlimited, as in chemical vapour deposition, if it's over 30 or if a dose of the precursor by itself still deposits over a quarter as much after 200 to 1,900 s of it, on the shared steps, which lack any traps or routes that this cycle's add. That deposit may then still be changing, by tenfold or more. What one reactant deposits otherwise is named at about that share, and etching is a net loss of the metal. Such rates assume an endless supply of gas. Self-limited growth needn't be saturated, since the cycle may clear the residues that stop a reactant by itself. A window is where growth is self-limited, the metal's share of the deposit is within 9 at.% of the film's, the precursor doesn't go on depositing with its residues, and no foreign solid is named. One is named only if it's favoured at the end of every dose (in unlimited growth, of the precursor's), among the elements and the incomplete set of compounds, nearly all binary, that were calculated. The face also has to hold over one atom a nm² of each of its foreign elements, even if only in whole ligands, so a solid may be favoured within a window too. Of several, the one that gains most for each of its atoms is named, though another may be more stable. All four functionals put every checked deposition from a halide, a carbonyl or RuO4 too far uphill, by about half of its enthalpy's mean size, so a lack of growth, or etching, may be false even where they agree.", "doubt": "The precursor's carbon has no sink in the model's main runs, so any that stays shuts the face, and limits the growth by assumption. A lack of deposition by the precursor alone, or a window's upper end, is therefore no sign that it's stable. In the other limit, if its carbon can also become graphite with no barrier, which may be too easy, the precursor alone still stops up to 650 °C in rev-vdW-DF2. Other residues, or fragments that don't reach bare C, can still shut the face, so that is no sign of stability either. In rev-vdW-DF2 at 325 to 400 °C a dose converts or removes nearly all of the main solid in the one layer within reach, so with a deeper reach it might go on. Near or below the simulated amounts of C*, Cl* and O*, DFT's layers rebuild the face or react, so their saturation is unsure, and a real face may go on reacting.", "rev-vdW-DF2": {"outcomes": {"50 to 175 °C": "no growth of TiAl, with solid TiC favoured", "200 to 300 °C": "etching, with solid TiC favoured", "325 °C": "etching, with solid TiC favoured; a dose converts or removes nearly all of the main solid within reach, so the amounts may depend on that assumed depth", "350 to 650 °C": "etching, with solid C favoured; a dose converts or removes nearly all of the main solid within reach, so the amounts may depend on that assumed depth"}, "°C": [100, 150, 200, 250, 300, 350, 400], "Ti in a cycle": [0, -0.019, -0.25, -0.54, -1.6, -7.5, -7.5], "Al in a cycle": [0, -0.019, -0.25, -0.54, -1.6, -7.5, -7.5], "Ti from the precursor alone, with no sink for its carbon": [0, 0.0071, 0, 0, 0, 0, 0], "Ti from the precursor alone, if its residues can form solids, and its carbon graphite, with no barrier": [0, 0.0051, 0, 0, 0, 0.0057, 0.0055], "still_changing_in_the_last_cycle": "125 °C", "C left in broken ligands by its first dose": [0.11, 0.27, 0.68, 1.5, 2.6, 3.7, 4.6], "at_175_°C_where_the_cycles_give_no_growth": {"left_on_each_nm2": {"H*": 4.6, "AlCl2*": 3.1}}}, "r²SCAN+rVV10": {"outcomes": {"50 to 250 °C": "no growth of TiAl, with solid TiC favoured", "275 to 325 °C": "etching, with solid TiC favoured", "350 to 375 °C": "no growth of TiAl, with solid TiC favoured", "400 to 450 °C": "etching, with solid TiC favoured", "475 °C": "etching, with solid TiC favoured; a dose converts or removes nearly all of the main solid within reach, so the amounts may depend on that assumed depth", "500 to 625 °C": "etching, with solid C favoured; a dose converts or removes nearly all of the main solid within reach, so the amounts may depend on that assumed depth", "650 °C": "etching; a dose converts or removes nearly all of the main solid within reach, so the amounts may depend on that assumed depth"}, "°C": [100, 150, 200, 250, 300, 350, 400], "Ti in a cycle": [0, -0.0086, -0.027, -0.13, -0.33, -0.15], "Al in a cycle": [0, 0.0081, -0.027, -0.13, -0.33, -0.15], "Ti from the precursor alone, with no sink for its carbon": [0, 0, 0, 0.0078, 0, 0, 0], "Ti from the precursor alone, if its residues can form solids, and its carbon graphite, with no barrier": [0, 0, 0, 0.02, 0, 0.0071, 0.0075], "C left in broken ligands by its first dose": [0, 0.14, 0.34, 0.47, 1.2, 2.2, 3.1]}, "optB88-vdW": {"outcomes": {"50 to 150 °C": "no growth of TiAl, with solid TiC favoured", "175 to 275 °C": "etching, with solid TiC favoured", "300 °C": "etching, with solid TiC favoured; a dose converts or removes nearly all of the main solid within reach, so the amounts may depend on that assumed depth", "325 to 650 °C": "etching, with solid C favoured; a dose converts or removes nearly all of the main solid within reach, so the amounts may depend on that assumed depth"}, "°C": [100, 150, 200, 250, 300, 350, 400], "Ti in a cycle": [0, -0.047, -0.4, -0.78, -6.7, -7.5, -7.5], "Al in a cycle": [0, -0.047, -0.4, -0.78, -6.7, -7.5, -7.5], "Ti from the precursor alone, with no sink for its carbon": [0, 0.026, 0, 0, 0, 0, 0], "Ti from the precursor alone, if its residues can form solids, and its carbon graphite, with no barrier": [0, 0.014, 0.012, 0, 0.0052, 0.0088, 0.0093], "still_changing_in_the_last_cycle": "125 °C", "C left in broken ligands by its first dose": [0.16, 0.27, 0.62, 1.1, 2.0, 2.9, 3.7], "at_150_°C_where_the_cycles_give_no_growth": {"left_on_each_nm2": {"O*": 14, "H*": 4.4, "AlCl2*": 2.7, "C*": 2.1}}}, "RPBE": {"outcomes": {"50 to 200 °C": "no growth of TiAl", "225 to 250 °C": "etching", "275 to 650 °C": "etching; a dose converts or removes nearly all of the main solid within reach, so the amounts may depend on that assumed depth"}, "°C": [100, 150, 200, 250, 300, 350, 400], "Ti in a cycle": [0, -0.0073, -0.092, -1.4, -7.5, -7.5, -7.5], "Al in a cycle": [0, -0.0073, -0.092, -1.4, -7.5, -7.5, -7.5], "Ti from the precursor alone, with no sink for its carbon": [0, 0, 0, 0, 0, 0, 0], "Ti from the precursor alone, if its residues can form solids, and its carbon graphite, with no barrier": [0, 0, 0, 0, 0, 0, 0], "C left in broken ligands by its first dose": [0, 0, 0, 0, 0, 0, 0], "at_200_°C_where_the_cycles_give_no_growth": {"left_on_each_nm2": {"AlCl*": 0.88, "Al*": 0.72, "H*": 0.38}}}, "rev-vdW-DF2, if every adsorbate crowds every other": {"50 to 300 °C": "no growth of TiAl, with solid TiC favoured", "325 to 375 °C": "etching, with solid TiC favoured", "400 to 550 °C": "etching, with solid C favoured; a dose converts or removes nearly all of the main solid within reach, so the amounts may depend on that assumed depth", "575 to 650 °C": "etching; a dose converts or removes nearly all of the main solid within reach, so the amounts may depend on that assumed depth"}, "rev-vdW-DF2, if a metal atom can join or leave the film with one halogen, as at a kink": {"50 to 150 °C": "no growth of TiAl, with solid TiC favoured", "175 to 275 °C": "etching, with solid TiC favoured", "300 °C": "etching, with solid TiC favoured; a dose converts or removes nearly all of the main solid within reach, so the amounts may depend on that assumed depth", "325 to 650 °C": "etching, with solid C favoured; a dose converts or removes nearly all of the main solid within reach, so the amounts may depend on that assumed depth"}}, "one_simulated_cycle": {"about": "Cycle 100 of rev-vdW-DF2's simulation at 400 °C, on each nm². Only the largest amounts are given.", "doses": [{"dose": "Ti(CH3CH(CH3)O)4", "gases_given_off_less_taken_up": {"AlCl(g)": 0.071, "TiCl4(g)": 0.047, "H2(g)": 0.0069}, "left_after_its_purge": {"O*": 12, "C*": 4.4, "TiCl2*": 0.77, "Al*": 0.18, "AlCl*": 0.1}, "change_in_solids": {"TiAl(s)": -1.3, "TiAl2(s)": 0.41, "Al3Ti(s)": 0.054}}, {"dose": "AlCl3", "gases_given_off_less_taken_up": {"AlCl(g)": 30, "AlCl3(g)": -22, "TiCl4(g)": 7.5, "[AlCl3]2(g)": -0.25, "AlHCl2(g)": 0.0096}, "left_after_its_purge": {"O*": 12, "Cl*": 8.8, "C*": 4.4}, "change_in_solids": {"TiAl(s)": -6.2, "TiAl2(s)": -0.41, "Al3Ti(s)": -0.054}}, {"dose": "H2", "gases_given_off_less_taken_up": {"HCl(g)": 6.7, "H2(g)": -3.4}, "left_after_its_purge": {"O*": 12, "C*": 4.4, "Cl*": 2.1}, "change_in_solids": {}}]}, "simulated_window_up_to_400_°C": {"rev-vdW-DF2": "none", "r²SCAN+rVV10": "none", "optB88-vdW": "none", "RPBE": "none", "agreement": "No functional has one.", "rev-vdW-DF2, if every adsorbate crowds every other": "none", "rev-vdW-DF2, if a metal atom can join or leave the film with one halogen, as at a kink": "none"}}